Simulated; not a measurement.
{"formula": "NaB3O5", "space_group": "P2_1/c", "property": "a calculation that gave no result", "of": "relaxed structure and ground state", "method": {"name": "r²SCAN", "program": "ABINIT 10.8.3", "in_general": "The crystal is relaxed with density functional theory in ABINIT, a plane-wave PAW code, using r²SCAN, a meta-GGA functional, with spin. DFT starts from a learned potential's guess (PET-MAD or PET-OMat) where that lies near the starting structure, and from the starting structure too where the guess goes far. A few collinear magnetic orders are tried wherever a moment survives, and the relaxation keeps the starting symmetry unless such an order lowers it. All this is at 0 K, for perfectly ordered crystals, without zero-point energy, spin–orbit coupling, a Hubbard U or long-range dispersion forces. ABINIT's PAW files are the JTH set, which was made with PBE."}, "notes": ["Its times may leave out other runs that it had begun."], "structure": {"relaxed_in": null, "starting_structure": "a measured one from the Crystallography Open Database", "before_relaxation": {"space_group": "P2_1/c", "cell": {"a": 8.99, "b": 11.033, "c": 12.107, "beta": 90.5}, "sites": [["Na", "4e", 0.0594, 0.161, 0.2141], ["Na", "4e", 0.3858, 0.0949, 0.0805], ["Na", "4e", 0.3992, 0.63, 0.0638], ["B", "4e", 0.0154, 0.2197, 0.9165], ["B", "4e", 0.1452, 0.6018, 0.4649], ["B", "4e", 0.2049, 0.6195, 0.6643], ["B", "4e", 0.2488, 0.1577, 0.4641], ["B", "4e", 0.2773, 0.1189, 0.6741], ["B", "4e", 0.286, 0.5403, 0.8471], ["B", "4e", 0.3214, 0.5399, 0.3115], ["B", "4e", 0.3603, 0.1726, 0.8572], ["B", "4e", 0.3601, 0.7412, 0.7882], ["O", "4e", 0.0177, 0.6729, 0.4795], ["O", "4e", 0.0598, 0.6797, 0.6742], ["O", "4e", 0.1157, 0.1913, 0.4008], ["O", "4e", 0.1735, 0.5718, 0.3593], ["O", "4e", 0.221, 0.5198, 0.7472], ["O", "4e", 0.2231, 0.1664, 0.5803], ["O", "4e", 0.2273, 0.5677, 0.5546], ["O", "4e", 0.2973, 0.5009, 0.1969], ["O", "4e", 0.3031, 0.0365, 0.4326], ["O", "4e", 0.3084, 0.2056, 0.7545], ["O", "4e", 0.3193, 0.7147, 0.6837], ["O", "4e", 0.3477, 0.6555, 0.8709], ["O", "4e", 0.3723, 0.2457, 0.4408], ["O", "4e", 0.3953, 0.0541, 0.8796], ["O", "4e", 0.4169, 0.6472, 0.3163]]}}, "notes_on_the_results": {"notes": ["Our own script stopped ABINIT's run of band energies, because its log had been silent for 30 minutes. But ABINIT logs only the first k-point of such a run, so it was probably still working. That is listed as an error, though the stop was ours."]}, "run_times": {"this_calculation": ["The learned potential PET-MAD, first guess at the structure, which DFT may not use (108 atoms): 37 s on 4 vCPUs (Intel Xeon).", "ABINIT, r²SCAN single point (108 atoms, 4 k-points, spin-polarised, light settings): 34 min on 32 vCPUs (AMD EPYC).", "ABINIT, r²SCAN single point (108 atoms, 24 k-points): 53 min on 16 vCPUs (AMD EPYC).", "The learned potential PET-OMat, finite-difference Hessian to precondition DFT's relaxation (108 atoms): 42 s on 4 vCPUs (Intel Xeon).", "ABINIT, r²SCAN relaxation (108 atoms, 4 k-points, 5 steps): 3.6 h on 16 vCPUs (AMD EPYC).", "ABINIT, r²SCAN single point with band energies, unfinished, 2 runs (108 atoms): 52 min (12 k-points) and 64 min (24 k-points) on 32 vCPUs (AMD EPYC).", "Together these used 152 vCPU-hours."]}}